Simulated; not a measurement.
{"formula": "LiGaGeO4", "space_group": "R-3", "property": "orbital make-up of the electronic states", "method": {"name": "r²SCAN, with Löwdin's projections of the states", "program": "our DFT code", "known_error": "In our tests on 61 crystals, our DFT code and VASP agreed within 0.05 eV on a centre and 1 point on a share nine times in ten, but another choice of orbitals often changes a share by 10 to 60% of itself, and typically moves a centre by 0.1 eV, or by 0.3 for an early metal's d and 0.7 for a metal's p."}, "notes": ["Our DFT code projects the states on free atoms' orbitals, made orthogonal by Löwdin's method, and our own script averages over energy, so counts and shares are approximate.", "A shell's centre is the mean energy of the middle 80% of its filled states, over all its element's atoms, and its marks are the means around their 10% and 90% points. Its count includes its share of the bonds, so a formally empty shell has one too.", "What a shell has below the lowest energy that is counted, as in the 2s bands of N, O and F, is left out, so its count can be short.", "Energies are from the valence-band top, and states are counted down to −12 eV, or −17 for Ga 4s and Ge 4s. A shell may have gaps between its marks, so its centre is a mean and needn't be a level. Weight in a distant band can pull a mark far out, and the centre too.", "The shares of the highest filled and the lowest empty state are means over any states that are degenerate with them. Those within 0.3 eV can differ, since a flatter band nearby can outweigh that state.", "The remaining notes are on the crystal's structure and ground state.", "A real form can lie above another if it is made at high pressure or temperature. DFT can also misrank two forms, as r²SCAN puts rutile above anatase, and hcp Co above bcc.", "The gap in r²SCAN is typically 20 to 30% too narrow, by our tests."], "caution": "Some of these results are doubtful; see the notes after them.", "values": {"filled_shells": {"Ga 4s": {"electrons_per_atom": 0.5, "centre_eV": -5.24, "lower_mark_eV": -7.0, "upper_mark_eV": -3.1}, "Ga 4p": {"electrons_per_atom": 0.8, "centre_eV": -3.06, "lower_mark_eV": -5.8, "upper_mark_eV": -1.4}, "Ge 4s": {"electrons_per_atom": 0.5, "centre_eV": -7.52, "lower_mark_eV": -8.8, "upper_mark_eV": -4.9}, "Ge 4p": {"electrons_per_atom": 1.0, "centre_eV": -4.31, "lower_mark_eV": -6.3, "upper_mark_eV": -2.4}, "O 2p": {"electrons_per_atom": 5.0, "centre_eV": -2.31, "lower_mark_eV": -5.5, "upper_mark_eV": -0.5}}, "shares_within_0.3_eV_of_the_valence_band_top_percent": {"O 2p": 97, "Ga 4p": 1, "the rest": 2}, "shares_within_0.3_eV_of_the_conduction_band_bottom_percent": {"Ge 4s": 18, "O 2p": 14, "Ga 4s": 11, "Ga 4p": 1, "Ge 4p": 1, "the rest": 55}, "shares_of_the_highest_filled_state_percent": {"O 2p": 98, "the rest": 2}, "shares_of_the_lowest_empty_state_percent": {"Ge 4s": 18, "Ga 4s": 12, "O 2p": 11, "Ga 4p": 1, "the rest": 58}}, "structure": {"cell": {"a": 13.945, "c": 9.292}, "sites": [["Li", "18f", 0.0216, 0.2105, 0.2453], ["Ga", "18f", 0.0168, 0.2125, 0.9184], ["Ge", "18f", 0.0222, 0.2159, 0.5814], ["O", "18f", -0.0058, 0.6605, 0.7633], ["O", "18f", 0.0805, 0.2073, 0.743], ["O", "18f", 0.0966, 0.2203, 0.0744], ["O", "18f", 0.0948, 0.2071, 0.4297]], "relaxed_in": "r²SCAN", "starting_structure": "a measured one from the Crystallography Open Database"}, "ground_state": {"method": "r²SCAN", "program": "our DFT code", "energy_above_hull_meV_per_atom": 32, "magnetic_order": "none"}, "notes_on_the_results": {"notes": ["The rest of the states lies in shells that aren't named, such as most elements' outer s, or in no orbital, as between the atoms. At the conduction-band bottom it is so large that the named shells are a poor description. Most metals' empty p shells aren't projected on, so their neighbours' counts and shares take in part of that weight.", "The remaining notes are on the crystal's structure and ground state.", "The crystal lies 32 meV per atom above another structure of this formula, one built by analogy with a form of LiGaSiO₄, in space group R3."]}, "run_times": {"this_property": ["Our DFT code, r²SCAN single point with density of states (42 atoms, 4×4×4 k-mesh, 8×8×8 k-mesh for the density of states): 68 s on 16 vCPUs (AMD EPYC)."]}}